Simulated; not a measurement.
{"step": "HfH(cyclo[CCHCHCHCH])Cp(NH)Cl* → HfH(cyclo[CCHCHCHCH])Cp(NH)* + Cl*", "abbreviations": {"Cp": "cyclopentadienyl, C5H5"}, "face": "HfN(100)", "about": "Part of a network of reactions for the thermal atomic layer deposition of HfN on itself. The slab was cut from the crystal at rev-vdW-DF2's lattice (a = 4.529 Å), and is 6.9 Å thick, with its lowest 50% of atoms held and Hf and N outermost. In rev-vdW-DF2 it had the lowest surface energy of 6 endings with the film's own formula, of 6 low-index faces that aren't polar, each in its smallest cell. In rev-vdW-DF2's tests of this slab with Cl, CO and an adatom, a finer k-mesh than the energies' moved an energy of adsorption by up to 0.02 eV (1.1%), a wider cell (where the site was the same) by 0.01 eV (0.6%), and more held layers by 0.07 eV (3.0%), where the percentages are of those energies' mean size. Its low work function can bring the program's warning of density in the vacuum, but 7.5 Å more vacuum moved the energies of NH₃, NH₂ and Br by at most 0.001 eV (0.1% of their binding). Vibrations are taken on a rigid slab, so by the reduced mass the stretch of a bond to one of its N, other than H's, can be a quarter or more too low.", "method": "Plane-wave PAW DFT in our DFT code. rev-vdW-DF2 made the structures and vibrations, from starts that learned potentials proposed, and r²SCAN+rVV10, optB88-vdW and RPBE are single points on those structures. optB88-vdW is close kin to rev-vdW-DF2, so their agreement shows little, and RPBE has no dispersion, so it binds large fragments too weakly. A star marks what is adsorbed. Each fragment is alone in its cell on a clean face, where a film that grows is crowded and rough. Energies are electronic, with no zero-point energy unless they say so. The slab is Hf60N60, with its lowest 60 atoms held, in a cell of 1.54 nm² by 27.5 Å, with a dipole correction. Its k-mesh is 2×2 shifted for structures and 3×3 shifted for energies, which are extrapolated from a Gaussian smearing of 0.2 eV. Each energy had a search for lower electronic states. rev-vdW-DF2's also tested for a magnet, and the other methods have spin only where it found one. Wavenumbers are with the slab held still, so by the reduced mass the stretch of a bond to one of its atoms is too low, by up to about half where that atom is much the lighter. Reactants and products are each at their lowest found, and apart, from runs that aren't among those timed here. Atoms count as bonded within 1.22 times the sum of their covalent radii plus 0.1 Å, and hollows of different stacking aren't told apart.", "search": "The learned potential PET-MAD began 18 scans and 40 guesses with the bonds half made, and refined the lowest, which it also tried at 24 other places. Another learned potential climbed from 32 copies of the lowest tops. DFT tried 2 of the lowest paths, and a lower one may exist. Moves between sites and conformers are taken to be faster than the step. One calculator jumped between all these structures, which is the likely cause of any warning on its trajectory's energy.", "known_errors": ["Against 15 barriers of small molecules on Ru, Rh, Ir and NiAl, derived from measurements (three are those of functionals that match molecular beams, one of them RPBE), the mean absolute error was 0.41 eV (46% of the mean size) in rev-vdW-DF2, 0.50 (55%) in r²SCAN+rVV10, 0.35 (39%) in optB88-vdW and 0.16 (18%) in RPBE. On average rev-vdW-DF2 put the 7 from the gas 0.56 eV (77%) too low, the 5 splittings on the surface 0.29 eV (31%) too low and the 3 recombinations 0.28 eV (22%) too high. In rev-vdW-DF2, 29 differences between them of over 0.2 eV (0.87 on average) were 58% off, and 86% had the right sign. So rev-vdW-DF2 missed our pass mark (0.2 eV and 25%, with differences under 50% off and 85% right in sign). RPBE met it. Trends between faces are barely tested. No measured case had a halogen, a precursor or a large ligand, or was on Mo or a silicide.", "In all 26 whole reactions that were checked against tabulated enthalpies (of metal halides, carbonyls and RuO₄), all four methods put the way from the gaseous precursor to the film too far uphill, by a mean 1.6 to 1.9 eV a molecule (47% to 57% of the mean size). Their spread doesn't show this error, and how it's shared among the steps is unknown.", "A random 162 steps were searched again on PET-MAD alone, about three times as hard and from another seed. In rev-vdW-DF2 its top was over 0.1 eV lower (about 14% of a typical barrier) in 24, and that much higher in 11. Only 10 of the lower ones were converged saddles that lead to the products, and those were at most 0.5 eV lower.", "As a test of the program alone, VASP made r²SCAN+rVV10 single points on the same structures for 1099 steps of smaller fragments without spin. Its barriers differed from our DFT code's by a mean 0.004 eV (0.6% of their mean size), and by at most 0.03."], "outcome": "The top is a saddle that was converged on DFT's forces, with a negative curvature along its mode. DFT relaxations from its two sides gave the structures before and after it. Those could stop at 0.05 eV/Å, so either may be a shelf and no true minimum.", "top_above_the_reactants_eV": {"rev-vdW-DF2": 0.16, "r²SCAN+rVV10": 0.18, "optB88-vdW": 0.16, "RPBE": 0.13, "range": "0.05 eV, 32% of their mean size (0.02 eV without RPBE)"}, "reaction_energy_eV": {"rev-vdW-DF2": -0.09, "r²SCAN+rVV10": -0.12, "optB88-vdW": -0.1, "RPBE": -0.35, "range": "0.26 eV, 158% of their mean size (0.03 eV without RPBE)", "signs": "agree"}, "rates": {"about": "By transition-state theory, at kT/h over the highest in free energy of the top and the two sides, with no tunnelling, diffusion or count of equivalent paths. Where two fragments meet, a constant is per site, and is to be multiplied by both coverages. The adsorbate's atoms vibrate harmonically on a rigid slab, with imaginary modes and those under 50 cm⁻¹ raised to that, which understates the entropy of what is loosely bound.", "°C": [200, 300, 400], "forward": {"rev-vdW-DF2_zero_point_change_to_the_top_eV": -0.01, "rev-vdW-DF2_prefactor_over_the_top_at_300_°C_per_s": "2.4e+12", "log10_rate_constant_per_s": {"rev-vdW-DF2": [10.7, 11.0, 11.2], "r²SCAN+rVV10": [10.5, 10.9, 11.1], "optB88-vdW": [10.8, 11.1, 11.3], "RPBE": [11.0, 11.3, 11.4], "range": [0.5, 0.4, 0.3], "range_without_RPBE": [0.3, 0.2, 0.2]}}, "backward": {"rev-vdW-DF2_zero_point_change_to_the_top_eV": 0.01, "rev-vdW-DF2_prefactor_over_the_top_at_300_°C_per_s": "5.3e+11", "log10_rate_constant_per_s": {"rev-vdW-DF2": [8.9, 9.4, 9.7], "r²SCAN+rVV10": [8.5, 9.0, 9.4], "optB88-vdW": [8.8, 9.3, 9.7], "RPBE": [6.4, 7.3, 8.0], "range": [2.5, 2.1, 1.7], "range_without_RPBE": [0.4, 0.4, 0.3]}}}, "in_rev-vdW-DF2": {"apart": {"HfH(cyclo[CCHCHCHCH])Cp(NH)Cl*": "Hf to 4 Hf and 1 N; C to 1 Hf (×2); Cl to 1 Hf; H to 1 Hf; N to 1 Hf", "HfH(cyclo[CCHCHCHCH])Cp(NH)*": "Hf to 4 Hf and 1 N; C to 1 Hf; H to 1 Hf; N to 1 Hf", "Cl*": "Cl to 1 Hf"}, "along_the_path": {"before": {"eV_against_the_top_on_the_structures_mesh": -0.17, "parting_Hf1–Cl21_Å": 2.77, "bonded": "Hf to 4 Hf and 1 N; C to 1 Hf (×2); Cl to 1 Hf; H to 1 Hf; N to 1 Hf"}, "top": {"eV_against_the_top_on_the_structures_mesh": 0.0, "parting_Hf1–Cl21_Å": 3.73, "bonded": "Hf to 4 Hf and 1 N; C to 1 Hf (×3); Cl to 1 Hf; H to 1 Hf; N to 1 Hf"}, "after": {"eV_against_the_top_on_the_structures_mesh": -0.35, "parting_Hf1–Cl21_Å": 5.39, "bonded": "Hf to 4 Hf and 1 N; C to 1 Hf; Cl to 1 Hf; H to 1 Hf; N to 1 Hf"}}, "at_the_top": {"bonds_to_the_slab_Å": {"Hf1–N(s)": [2.46], "Hf1–Hf(s)": [3.2, 3.34, 3.4, 3.75], "C12–Hf(s)": [2.35], "C13–Hf(s)": [2.86], "C19–Hf(s)": [2.87], "Cl21–Hf(s)": [2.59], "H22–Hf(s)": [1.96], "N23–Hf(s)": [2.06]}, "own_bonds_Å": {"Hf1–C2": 2.51, "Hf1–C4": 2.52, "C2–C4": 1.42, "Hf1–C6": 2.54, "C4–C6": 1.42, "Hf1–C8": 2.52, "C6–C8": 1.42, "Hf1–C10": 2.5, "C2–C10": 1.42, "C8–C10": 1.42, "Hf1–C12": 2.3, "C12–C13": 1.45, "C13–C15": 1.42, "C15–C17": 1.42, "C12–C19": 1.45, "C17–C19": 1.42, "Hf1–H22": 2.04, "Hf1–N23": 2.06}, "bader_charge_e": -2.04, "bader_charges_e": {"Hf1": 2.09, "C2": -0.15, "C4": -0.15, "C6": -0.13, "C8": -0.15, "C10": -0.15, "C12": -0.62, "C13": -0.18, "C15": -0.12, "C17": -0.13, "C19": -0.17, "Cl21": -0.75, "N23": -1.44}, "work_function_eV": {"clean": 2.87, "with_it": 3.49}, "d_band_centre_of_the_bonded_atoms_when_clean_eV": 1.44, "largest_move_of_a_slab_atom_Å": 0.33, "wavenumbers_cm-1": "36i 62 63 71 77 92 99 113 128 148 158 203 215 228 230 256 269 283 344 461 492 531 569 592 604 606 646 701 715 723 786 791 796 803 814 832 835 836 839 880 893 989 999 1008 1010 1012 1035 1055 1055 1092 1119 1128 1243 1247 1318 1362 1364 1382 1384 1428 1430 1555 3037 3051 3083 3100 3128 3132 3148 3153 3163 3442", "structure_Å": "Hf1 0.00 0.00 2.53; C2 0.30 -1.59 4.45; H3 0.61 -2.60 4.19; C4 -1.03 -1.12 4.55; H5 -1.93 -1.71 4.38; C6 -0.99 0.27 4.86; H7 -1.85 0.92 4.98; C8 0.37 0.65 4.94; H9 0.73 1.66 5.15; C10 1.17 -0.49 4.69; H11 2.26 -0.53 4.65; C12 -1.92 1.23 2.25; C13 -3.28 0.73 2.41; H14 -3.53 -0.33 2.51; C15 -4.16 1.80 2.71; H16 -5.21 1.70 2.99; C17 -3.40 3.00 2.72; H18 -3.77 3.99 2.99; C19 -2.06 2.66 2.42; H20 -1.21 3.34 2.51; Cl21 2.82 -2.43 2.36; H22 -0.67 -1.82 1.93; N23 1.39 1.49 2.21; H24 1.85 1.98 2.98; Hf(s) -1.57 1.00 -0.07; Hf(s) 1.60 1.76 0.19; Hf(s) -0.75 -2.13 -0.01; Hf(s) 2.41 -1.40 0.02; N(s) 0.41 -0.17 0.11; Hf(s) -4.60 0.23 -0.08; Hf(s) -2.30 4.07 -0.06"}}, "notes": ["Whatever has over nine atoms other than H is in a wider cell than the rest. Each energy is taken against its own cell's clean slab."], "run_times": ["a search for a fragment's poses with the learned potential PET-MAD (144 atoms): 1,897 s on 16 vCPUs (Intel Xeon).", "a search for a step's saddles with the learned potential PET-MAD (144 atoms): 1,362 s on 16 vCPUs (AMD EPYC).", "rev-vdW-DF2 search for a saddle and its ends in our DFT code, with the learned potential PET-MAD choosing the steps (144 atoms): 4,414 s on 16 vCPUs (Intel Xeon).", "rev-vdW-DF2 relaxation of a slab in our DFT code (120 atoms): 125 s on 16 vCPUs (AMD EPYC).", "a run of our DFT code that needed more memory, 2 runs (120 to 144 atoms): 222 to 345 s each on 16 vCPUs (AMD EPYC).", "rev-vdW-DF2 single point on a slab in our DFT code, with a search for lower electronic states, 2 runs (120 to 144 atoms): 793 to 1,102 s each on 32 vCPUs (AMD EPYC, Intel Xeon).", "r²SCAN+rVV10 single point on a slab in our DFT code, with a search for lower electronic states, 2 runs (120 to 144 atoms): 569 to 994 s each on 16 vCPUs (AMD EPYC, Intel Xeon).", "optB88-vdW single point on a slab in our DFT code, with a search for lower electronic states, 2 runs (120 to 144 atoms): 175 to 323 s each on 16 vCPUs (AMD EPYC, Intel Xeon).", "RPBE single point on a slab in our DFT code, with a search for lower electronic states, 2 runs (120 to 144 atoms): 177 to 226 s each on 16 vCPUs (AMD EPYC, Intel Xeon).", "rev-vdW-DF2 single point on a slab in our DFT code, with a search for lower electronic states (120 atoms): 122 s on 16 vCPUs (AMD EPYC).", "searches for saddles and their ends with a learned potential, and not DFT (144 atoms): 14 s on one shared H100.", "rev-vdW-DF2 force constants of an adsorbate by finite differences in our DFT code, 4 runs (144 atoms): 2,007 to 5,007 s each on 16 vCPUs (AMD EPYC, Intel Xeon)."]}